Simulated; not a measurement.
{"series": "CCCHO* → HCO* + C2*, on the clean faces of conductors", "what_changes": "the face", "about": "These values are gathered from the members' own records, and the series may have further members that aren't given here. A pair of members is compared in the methods that have both. The methods disagree on it if two put it in opposite orders, each by more than any stated margin, and it's otherwise too close to tell if one is within that margin. Signs are counted likewise. A percentage is null where the mean size is within the margin. Agreement between methods doesn't show that they're right.", "quantities": [{"quantity": "the reaction's energy, in eV", "methods_and_checks": ["Plane-wave PAW DFT. rev-vdW-DF2 made the structures and vibrations, from starts that learned potentials proposed, and r²SCAN+rVV10, optB88-vdW and RPBE are single points on those structures. optB88-vdW is close kin to rev-vdW-DF2, so their agreement shows little, and RPBE has no dispersion, so it binds large fragments too weakly. A star marks what is adsorbed. Each fragment is alone in its cell on a clean face, where a film that grows is crowded and rough. Energies are electronic, with no zero-point energy unless they say so. Against 9 binding energies of H, O and small molecules on Ru, Rh and Ir, derived from measurements, the mean absolute error was 0.33 eV (29% of the mean size) in rev-vdW-DF2, 0.49 (43%) in r²SCAN+rVV10, 0.33 (29%) in optB88-vdW and 0.29 (25%) in RPBE. In rev-vdW-DF2, all of them were too strong. RPBE's error is mostly that of NH₃ and two alkanes, which it binds too weakly or not at all. In rev-vdW-DF2, 7 differences between them of over 0.2 eV (0.61 on average) were 25% off, and 100% had the right sign. So rev-vdW-DF2 missed our pass mark (0.2 eV and 25%, with differences under 50% off and 85% right in sign). Trends between faces are barely tested. No measured case had a halogen, a precursor or a large ligand, or was on Mo or a compound."], "members": [{"member": "Ir(100)", "rev-vdW-DF2": 0.11, "r²SCAN+rVV10": 0.11, "optB88-vdW": 0.06, "RPBE": 0.12}, {"member": "Mo(110)", "rev-vdW-DF2": -0.46, "r²SCAN+rVV10": -0.54, "optB88-vdW": -0.47, "RPBE": -0.44}, {"member": "Mo(111)", "rev-vdW-DF2": 0.1, "r²SCAN+rVV10": 0.09, "optB88-vdW": 0.09, "RPBE": -0.03}], "agreement": {"margin": 0.05, "all methods but RPBE": {"on_each_member's_sign": {"agree": 3, "disagree": 0}, "on_each_pair's_order": {"agree": 2, "disagree": 0, "too_close_to_tell": 1}}, "all methods": {"on_each_member's_sign": {"agree": 2, "disagree": 0, "too_close_to_tell": 1}, "on_each_pair's_order": {"agree": 2, "disagree": 0, "too_close_to_tell": 1}}, "r²SCAN+rVV10 against rev-vdW-DF2": {"on_each_member's_sign": {"agree": 3, "disagree": 0}, "on_each_pair's_order": {"agree": 2, "disagree": 0, "too_close_to_tell": 1}, "mean_difference": -0.03, "mean_absolute_difference_as_percent_of_the_mean_size": 13.4, "mean_absolute_difference_in_changes_between_members_as_percent_of_their_mean_size": 14.0}, "optB88-vdW against rev-vdW-DF2": {"on_each_member's_sign": {"agree": 3, "disagree": 0}, "on_each_pair's_order": {"agree": 2, "disagree": 0, "too_close_to_tell": 1}, "mean_difference": -0.0233, "mean_absolute_difference_as_percent_of_the_mean_size": 10.4, "mean_absolute_difference_in_changes_between_members_as_percent_of_their_mean_size": 7.0}, "RPBE against rev-vdW-DF2": {"on_each_member's_sign": {"agree": 2, "disagree": 0, "too_close_to_tell": 1}, "on_each_pair's_order": {"agree": 2, "disagree": 0, "too_close_to_tell": 1}, "mean_difference": -0.0333, "mean_absolute_difference_as_percent_of_the_mean_size": 23.9, "mean_absolute_difference_in_changes_between_members_as_percent_of_their_mean_size": 26.3}}}, {"quantity": "the barrier, as the rise from the reactants to the highest of them, the top and the products, in eV", "methods_and_checks": ["Plane-wave PAW DFT. rev-vdW-DF2 made the structures and vibrations, from starts that learned potentials proposed, and r²SCAN+rVV10, optB88-vdW and RPBE are single points on those structures. optB88-vdW is close kin to rev-vdW-DF2, so their agreement shows little, and RPBE has no dispersion, so it binds large fragments too weakly. A star marks what is adsorbed. Each fragment is alone in its cell on a clean face, where a film that grows is crowded and rough. Energies are electronic, with no zero-point energy unless they say so. Against 15 barriers of small molecules on Ru, Rh, Ir and NiAl, derived from measurements (three are those of functionals that match molecular beams, one of them RPBE), the mean absolute error was 0.41 eV (46% of the mean size) in rev-vdW-DF2, 0.50 (55%) in r²SCAN+rVV10, 0.35 (39%) in optB88-vdW and 0.16 (18%) in RPBE. On average rev-vdW-DF2 put the 7 from the gas 0.56 eV (77%) too low, the 5 splittings on the surface 0.29 eV (31%) too low and the 3 recombinations 0.28 eV (22%) too high. In rev-vdW-DF2, 29 differences between them of over 0.2 eV (0.87 on average) were 58% off, and 86% had the right sign. So rev-vdW-DF2 missed our pass mark (0.2 eV and 25%, with differences under 50% off and 85% right in sign). RPBE met it. Trends between faces are barely tested. No measured case had a halogen, a precursor or a large ligand, or was on Mo or a silicide."], "members": [{"member": "Ir(100)", "rev-vdW-DF2": 0.86, "r²SCAN+rVV10": 0.95, "optB88-vdW": 0.8, "RPBE": 0.76}, {"member": "Mo(110)", "rev-vdW-DF2": 0.86, "r²SCAN+rVV10": 0.83, "optB88-vdW": 0.89, "RPBE": 0.94}, {"member": "Mo(111)", "rev-vdW-DF2": 0.36, "r²SCAN+rVV10": 0.35, "optB88-vdW": 0.36, "RPBE": 0.34}], "agreement": {"margin": 0.05, "all methods but RPBE": {"on_each_member's_sign": {"agree": 3, "disagree": 0}, "on_each_pair's_order": {"agree": 2, "disagree": 1}}, "all methods": {"on_each_member's_sign": {"agree": 3, "disagree": 0}, "on_each_pair's_order": {"agree": 2, "disagree": 1}}, "r²SCAN+rVV10 against rev-vdW-DF2": {"on_each_member's_sign": {"agree": 3, "disagree": 0}, "on_each_pair's_order": {"agree": 2, "disagree": 0, "too_close_to_tell": 1}, "mean_difference": 0.0167, "mean_absolute_difference_as_percent_of_the_mean_size": 6.3, "mean_absolute_difference_in_changes_between_members_as_percent_of_their_mean_size": 24.0}, "optB88-vdW against rev-vdW-DF2": {"on_each_member's_sign": {"agree": 3, "disagree": 0}, "on_each_pair's_order": {"agree": 2, "disagree": 0, "too_close_to_tell": 1}, "mean_difference": -0.01, "mean_absolute_difference_as_percent_of_the_mean_size": 4.3, "mean_absolute_difference_in_changes_between_members_as_percent_of_their_mean_size": 18.0}, "RPBE against rev-vdW-DF2": {"on_each_member's_sign": {"agree": 3, "disagree": 0}, "on_each_pair's_order": {"agree": 2, "disagree": 0, "too_close_to_tell": 1}, "mean_difference": -0.0133, "mean_absolute_difference_as_percent_of_the_mean_size": 9.6, "mean_absolute_difference_in_changes_between_members_as_percent_of_their_mean_size": 36.0}}}]}